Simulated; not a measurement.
{"formula": "Ag2PbZrCl8", "space_group": "P-1", "property": "spin–orbit splittings at the band edges", "method": {"name": "r²SCAN with spin–orbit coupling", "program": "dft", "known_error": "In our tests on 11 semiconductors with no atom heavier than tellurium, r²SCAN's split-off energies were typically 5% under the measured ones (in Carrier and Wei, arXiv:cond-mat/0403409), while its gaps are usually too narrow, and its spin splittings have had only one test against measurement (Sakano et al., arXiv:1205.3005)."}, "notes": ["The bands, and so the gap, were made self-consistent with spin–orbit coupling, with no atom moved.", "The crystal has an inversion, which with time reversal keeps every level twofold, so no band's spins are split.", "Coordinates of k are in the reciprocal axes of the conventional cell.", "The remaining notes are on the crystal's structure and ground state.", "r²SCAN+rVV10 puts Cu's and Ag's filled d levels too high, so such a compound's gap is typically 1 to 2 eV too narrow, and can close.", "With spin–orbit coupling a gap in r²SCAN+rVV10 is usually too narrow, so it needn't be nearer the real one than the gap without."], "caution": "The crystal's structure or ground state is in some doubt; see the notes after the results.", "structure": {"cell": {"a": 6.472, "b": 6.311, "c": 8.265, "alpha": 69.72, "beta": 88.46, "gamma": 78.96}, "sites": [["Ag", "2i", 0.4875, 0.2747, 0.2076], ["Pb", "1a", 0, 0, 0], ["Zr", "1b", 0, 0, 0.5], ["Cl", "2i", 0.0623, 0.2837, 0.2104], ["Cl", "2i", 0.1337, 0.2249, 0.6521], ["Cl", "2i", 0.3558, 0.7792, 0.501], ["Cl", "2i", 0.4135, 0.7398, 0.0849]], "relaxed_in": "r²SCAN+rVV10", "starting_structure": "a calculated one from the Alexandria database"}, "values": {"r²SCAN_gap_without_the_coupling_eV": 2.26, "r²SCAN_gap_with_the_coupling_eV": 2.16, "valence_top_at": "near k = (−0.25, 0.29, 0.54)", "conduction_bottom_at": "zone-boundary point k = (0, 0.5, 0.5)", "valence_spin_splitting_meV": 0, "valence_spin_splitting_coefficient_α_eV_Å": 0, "conduction_spin_splitting_meV": 0, "conduction_spin_splitting_coefficient_α_eV_Å": 0}, "ground_state": {"method": "r²SCAN+rVV10", "program": "dft", "energy_above_hull_meV_per_atom": 45, "magnetic_order": "none"}, "notes_on_the_results": {"notes": ["Without the coupling, neither edge is a threefold level that lies clear of the other bands, so no split-off energy is given.", "The remaining notes are on the crystal's structure and ground state.", "The crystal's relaxation moved far from the starting structure."]}, "run_times": {"this_property": ["r²SCAN single point (12 atoms, 40 k-points): 19 s on 4 vCPUs (Intel Xeon).", "r²SCAN single point (12 atoms, 144 k-points): 19 s on 16 vCPUs (Intel Xeon).", "r²SCAN single point with band energies, 2 runs (12 atoms, 40 k-points): 16 s (bands at 81 k-points) and 17 s (bands at 144 k-points) on 16 vCPUs (Intel Xeon).", "r²SCAN single point with band energies (12 atoms, 40 k-points, bands at 15 k-points): 21 s on 4 vCPUs (Intel Xeon).", "r²SCAN+SOC single point with band energies (12 atoms, 40 k-points, with a search for the band edges over many further k-points): 34 s on 16 vCPUs (Intel Xeon).", "Together these used 26 vCPU-minutes."]}}